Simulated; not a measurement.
{"formula": "CoFe2V3(PO4)6", "space_group": "P1", "property": "electric field gradients and quadrupole couplings", "method": {"name": "r²SCAN+U (U = 2.3 eV on Co, 2.5 eV on Fe and 1 eV on V)", "program": "dft", "known_error": "In our tests on 74 crystals, none a known magnet or with a U, 83 quadrupole couplings lay typically 10% from the measured ones, but small ones can be far off, and in four salts with nearly degenerate d orbitals Fe's Mössbauer splittings were mostly 1.6 to 3 times too large."}, "notes": ["The gradients are for atoms at rest. Vzz is the tensor's principal value of largest size. A coupling is the size of eQVzz/h, for the isotope's tabulated quadrupole moment Q (Stone, IAEA, INDC(NDS)-0833, 2021). A site's number counts its element's sites in the structure's order.", "The gradients are those of the magnetic state, whose order, uneven filling of the orbitals or slight distortion can give a site a gradient or an asymmetry that the structure's symmetry forbids. Where it makes a site's atoms differ, the largest is given. An NQR line leaves out the hyperfine field of that order, which would split it.", "The remaining notes are on the crystal's structure and ground state.", "In our tests on oxides, the gap in r²SCAN with a U missed measured ones by 0.5 eV on average, and was about as often too wide as too narrow.", "r²SCAN+U can choose the wrong magnetic order, or give one to a crystal that really has none.", "With a U, an order of the d orbitals can distort a crystal far more than it really does."], "caution": "Some of these results are doubtful; see the notes after them.", "values": {"sites": {"Co": {"Vzz_1e21_V_per_m2": 10.0, "asymmetry": 0.29, "isotope": "59Co", "quadrupole_coupling_size_MHz": 102, "highest_NQR_line_MHz": 21.6}, "Fe1": {"Vzz_1e21_V_per_m2": 21.5, "asymmetry": 0.24}, "Fe2": {"Vzz_1e21_V_per_m2": 20.7, "asymmetry": 0.33}, "V1": {"Vzz_1e21_V_per_m2": -10.0, "asymmetry": 0.44, "Vzz_axis": "at 61° to its shortest bond (to O)", "isotope": "51V", "quadrupole_coupling_size_MHz": 12.6, "highest_NQR_line_MHz": 2.64}, "V2": {"Vzz_1e21_V_per_m2": -10.2, "asymmetry": 0.18, "Vzz_axis": "at 59° to its shortest bond (to O)", "isotope": "51V", "quadrupole_coupling_size_MHz": 12.9, "highest_NQR_line_MHz": 2.75}, "V3": {"Vzz_1e21_V_per_m2": -10.6, "asymmetry": 0.05, "Vzz_axis": "at 59° to its shortest bond (to O)", "isotope": "51V", "quadrupole_coupling_size_MHz": 13.3, "highest_NQR_line_MHz": 2.85}, "P1": {"Vzz_1e21_V_per_m2": -3.37, "asymmetry": 0.13}, "P2": {"Vzz_1e21_V_per_m2": -1.97, "asymmetry": 0.9}, "P3": {"Vzz_1e21_V_per_m2": -3.36, "asymmetry": 0.18}, "P4": {"Vzz_1e21_V_per_m2": -2.47, "asymmetry": 0.61}, "P5": {"Vzz_1e21_V_per_m2": -3.62, "asymmetry": 0.31}, "P6": {"Vzz_1e21_V_per_m2": -2.55, "asymmetry": 0.63}, "O1": {"Vzz_1e21_V_per_m2": 8.91, "asymmetry": 0.11, "isotope": "17O", "quadrupole_coupling_size_MHz": 5.51, "highest_NQR_line_MHz": 1.65}, "O2": {"Vzz_1e21_V_per_m2": 9.21, "asymmetry": 0.8, "isotope": "17O", "quadrupole_coupling_size_MHz": 5.7, "highest_NQR_line_MHz": 1.56}, "O3": {"Vzz_1e21_V_per_m2": 9.9, "asymmetry": 0.41, "isotope": "17O", "quadrupole_coupling_size_MHz": 6.13, "highest_NQR_line_MHz": 1.78}, "O4": {"Vzz_1e21_V_per_m2": 10.3, "asymmetry": 0.29, "isotope": "17O", "quadrupole_coupling_size_MHz": 6.37, "highest_NQR_line_MHz": 1.88}, "O5": {"Vzz_1e21_V_per_m2": 8.89, "asymmetry": 0.12, "isotope": "17O", "quadrupole_coupling_size_MHz": 5.51, "highest_NQR_line_MHz": 1.65}, "O6": {"Vzz_1e21_V_per_m2": 9.31, "asymmetry": 0.54, "isotope": "17O", "quadrupole_coupling_size_MHz": 5.76, "highest_NQR_line_MHz": 1.64}, "O7": {"Vzz_1e21_V_per_m2": 9.16, "asymmetry": 0.69, "isotope": "17O", "quadrupole_coupling_size_MHz": 5.67, "highest_NQR_line_MHz": 1.58}, "O8": {"Vzz_1e21_V_per_m2": 10.4, "asymmetry": 0.31, "isotope": "17O", "quadrupole_coupling_size_MHz": 6.45, "highest_NQR_line_MHz": 1.9}, "O9": {"Vzz_1e21_V_per_m2": 9.9, "asymmetry": 0.22, "isotope": "17O", "quadrupole_coupling_size_MHz": 6.13, "highest_NQR_line_MHz": 1.82}, "O10": {"Vzz_1e21_V_per_m2": 9.38, "asymmetry": 0.53, "isotope": "17O", "quadrupole_coupling_size_MHz": 5.81, "highest_NQR_line_MHz": 1.66}, "O11": {"Vzz_1e21_V_per_m2": 9.22, "asymmetry": 0.69, "isotope": "17O", "quadrupole_coupling_size_MHz": 5.7, "highest_NQR_line_MHz": 1.59}, "O12": {"Vzz_1e21_V_per_m2": 10.2, "asymmetry": 0.19, "isotope": "17O", "quadrupole_coupling_size_MHz": 6.3, "highest_NQR_line_MHz": 1.88}, "O13": {"Vzz_1e21_V_per_m2": 9.86, "asymmetry": 0.2, "isotope": "17O", "quadrupole_coupling_size_MHz": 6.1, "highest_NQR_line_MHz": 1.82}, "O14": {"Vzz_1e21_V_per_m2": 9.09, "asymmetry": 0.7, "isotope": "17O", "quadrupole_coupling_size_MHz": 5.63, "highest_NQR_line_MHz": 1.56}, "O15": {"Vzz_1e21_V_per_m2": 9.38, "asymmetry": 0.65, "isotope": "17O", "quadrupole_coupling_size_MHz": 5.81, "highest_NQR_line_MHz": 1.63}, "O16": {"Vzz_1e21_V_per_m2": 10.2, "asymmetry": 0.21, "isotope": "17O", "quadrupole_coupling_size_MHz": 6.34, "highest_NQR_line_MHz": 1.88}, "O17": {"Vzz_1e21_V_per_m2": 9.74, "asymmetry": 0.17, "isotope": "17O", "quadrupole_coupling_size_MHz": 6.03, "highest_NQR_line_MHz": 1.8}, "O18": {"Vzz_1e21_V_per_m2": 9.71, "asymmetry": 0.37, "isotope": "17O", "quadrupole_coupling_size_MHz": 6.01, "highest_NQR_line_MHz": 1.76}, "O19": {"Vzz_1e21_V_per_m2": 9.09, "asymmetry": 0.61, "isotope": "17O", "quadrupole_coupling_size_MHz": 5.62, "highest_NQR_line_MHz": 1.59}, "O20": {"Vzz_1e21_V_per_m2": 8.84, "asymmetry": 0.2, "isotope": "17O", "quadrupole_coupling_size_MHz": 5.47, "highest_NQR_line_MHz": 1.63}, "O21": {"Vzz_1e21_V_per_m2": 10.3, "asymmetry": 0.21, "isotope": "17O", "quadrupole_coupling_size_MHz": 6.39, "highest_NQR_line_MHz": 1.9}, "O22": {"Vzz_1e21_V_per_m2": 9.65, "asymmetry": 0.36, "isotope": "17O", "quadrupole_coupling_size_MHz": 5.98, "highest_NQR_line_MHz": 1.75}, "O23": {"Vzz_1e21_V_per_m2": 9.01, "asymmetry": 0.6, "isotope": "17O", "quadrupole_coupling_size_MHz": 5.58, "highest_NQR_line_MHz": 1.58}, "O24": {"Vzz_1e21_V_per_m2": 10.1, "asymmetry": 0.23, "isotope": "17O", "quadrupole_coupling_size_MHz": 6.25, "highest_NQR_line_MHz": 1.86}}}, "structure": {"cell": {"a": 8.349, "b": 8.442, "c": 8.45, "alpha": 60.78, "beta": 61.08, "gamma": 61.18}, "sites": [["Co", "1a", 0, 0, 0], ["Fe", "1a", 0.3594, 0.3621, 0.3608], ["Fe", "1a", 0.8595, 0.8627, 0.8613], ["V", "1a", 0.2135, 0.2146, 0.2159], ["V", "1a", 0.5016, 0.5054, 0.5045], ["V", "1a", 0.7163, 0.7176, 0.7175], ["P", "1a", 0.105, 0.4029, 0.8163], ["P", "1a", 0.3182, 0.9012, 0.6053], ["P", "1a", 0.4017, 0.8167, 0.107], ["P", "1a", 0.6036, 0.321, 0.902], ["P", "1a", 0.8115, 0.1087, 0.4021], ["P", "1a", 0.9012, 0.6061, 0.3222], ["O", "1a", 0.0498, 0.2482, 0.84], ["O", "1a", 0.1006, 0.4458, 0.306], ["O", "1a", 0.1246, 0.9004, 0.7624], ["O", "1a", 0.1658, 0.363, 0.9821], ["O", "1a", 0.247, 0.8375, 0.0519], ["O", "1a", 0.2673, 0.4375, 0.6183], ["O", "1a", 0.3033, 0.0981, 0.4432], ["O", "1a", 0.3585, 0.9837, 0.1669], ["O", "1a", 0.3775, 0.7478, 0.5229], ["O", "1a", 0.4332, 0.6208, 0.2713], ["O", "1a", 0.4418, 0.3022, 0.1002], ["O", "1a", 0.4786, 0.8637, 0.6725], ["O", "1a", 0.52, 0.3783, 0.7485], ["O", "1a", 0.6, 0.8074, 0.9432], ["O", "1a", 0.613, 0.2706, 0.4344], ["O", "1a", 0.6669, 0.4835, 0.8645], ["O", "1a", 0.7479, 0.5197, 0.3803], ["O", "1a", 0.7622, 0.1306, 0.9027], ["O", "1a", 0.8037, 0.9435, 0.5977], ["O", "1a", 0.8378, 0.0566, 0.2455], ["O", "1a", 0.8611, 0.6705, 0.4834], ["O", "1a", 0.8977, 0.7655, 0.1324], ["O", "1a", 0.9411, 0.6002, 0.8038], ["O", "1a", 0.9794, 0.1713, 0.3611]], "relaxed_in": "r²SCAN+U (U = 2.3 eV on Co, 2.5 eV on Fe and 1 eV on V)", "starting_structure": "a calculated one from the Materials Project"}, "ground_state": {"method": "r²SCAN+U", "program": "dft", "energy_above_hull_meV_per_atom": 41, "magnetic_order": "ferrimagnetic", "kind_of_order_is_decided_in_this_method": false}, "notes_on_the_results": {"notes": ["By Löwdin's projections, V1's d orbitals hold 3.06 electrons, and dxy + dx²−y² − (dxz + dyz)/2 − dz² is −0.58, with z along the axis of Vzz; V2's d orbitals hold 3.09 electrons, and dxy + dx²−y² − (dxz + dyz)/2 − dz² is −0.61, with z along the axis of Vzz; V3's d orbitals hold 3.06 electrons, and dxy + dx²−y² − (dxz + dyz)/2 − dz² is −0.61, with z along the axis of Vzz. These counts move charge from anions to cations, so they compare only between sites with like neighbours, and to about 0.03 electron. A positive imbalance makes Vzz more positive, but uneven p orbitals, which aren't counted, often outweigh it.", "Where the asymmetry is near 1, Vzz's sign and axis say little.", "The remaining notes are on the crystal's structure and ground state.", "The crystal's relaxation began in space group R3 with 36 atoms in the primitive cell, and didn't keep that symmetry.", "The magnetic order is undecided, since the lowest states are too close to rank with confidence.", "The gap depends on the order: in r²SCAN+U and on the same k-points, another state, with opposed spins and no net moment, has a gap that is 0.14 eV narrower.", "The electrons with a U may settle in several states, and this is the lowest that a search found in this cell."]}, "run_times": {"this_property": ["r²SCAN+U single point with electric field gradients (36 atoms, 144 k-points, spin-polarised): 5.8 min on 16 vCPUs (AMD EPYC).", "r²SCAN+U single point (36 atoms, 144 k-points, spin-polarised): 6.1 min on 16 vCPUs (AMD EPYC).", "Together these used 3.2 vCPU-hours."]}}